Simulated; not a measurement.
{"material": "amorphous SiO₂/largely crystalline HfO₂ with an oxide layer of 75% In and 25% Ge", "family": "dipole layers between amorphous silica and largely crystalline hafnia", "design": {"dopant": "Ge", "codopant": "In", "share": 75}, "added_cations_1e14_per_cm2": {"Ge": 1.81, "In": 5.44}, "method": "Learned potentials made this structure. NEP89 quenched the two films, and PET-MAD relaxed them, and then, with every mass set to 25 u, melted the middle of the stack at 5000 K, held it at 3200 K for 4.5 ps, cooled it to 1400 K in 9 ps and then to 100 K, and relaxed it. r²SCAN at 500 eV (PAW, Γ point, dipole correction) then relaxed it for up to 12 steps, towards 0.12 eV/Å. Atoms tagged 0 stayed where the potentials put them, and those tagged 2 moved as one body. The undoped stacks' and crystalline oxides' values were calculated beforehand in the DFT code, with the same PAW files. A threshold shift is the vacuum step of a blank, which is the same stack with a layer of HfO₂, less this stack's.", "check_against_measurements": "This method missed its check: for six elements, differences between mean shifts were 0.32 V off, where 0.25 was allowed and predicting no change gives 0.44. That supports a large change's direction, and not its size. The other quantities are unchecked. No measured shift was compared for Ge. No measured shift was compared for In.", "limits": "There is no silicon channel, gate metal or fixed charge, and the layer was put at the interface by hand. The potentials have no explicit long-range electrostatics. PET-MAD's energies favour large dipoles more than r²SCAN's do, so it probably exaggerates differences between layers. The slab's free faces can set its gap. The melt's height is fixed by an assumed volume for each oxide, which the added thickness mostly repeats.", "note": "This is one small glass. Its step scatters from glass to glass by 0.6 to 1.2 V, depending on the layer, so only the mean of many is a prediction. A state's shares are as the DFT code divides it among the atoms, and another division would give other shares.", "zero_of_the_shifts": "The blank only adds HfO₂ to HfO₂, which should shift nothing, yet its vacuum step lies 0.26 ± 0.05 V from that of the stack with no layer, for an unknown cause. So the zero of these shifts is unsure by about that much, and those from the blank were mostly more negative than the measured ones. This layer's mean shift is negative from the blank and positive from the stack with no layer, so the calculation doesn't show which way it moves a threshold.", "threshold_shift_of_all_cells_V": {"mean": -0.143, "standard_error": 0.076, "cells": 127, "mean_from_the_stack_with_no_layer": 0.118}, "r2SCAN": {"vacuum_step_hafnia_less_silica_eV": -1.081, "slab_gap_eV": 2.611, "highest_filled_state_shares": {"O": 0.94, "Si": 0.0, "Hf": 0.06, "Ge": 0.0, "In": 0.0}, "lowest_empty_state_shares": {"O": 0.57, "Si": 0.03, "Hf": 0.04, "Ge": 0.05, "In": 0.32}, "threshold_shift_V": -0.615, "largest_force_left_eV_per_angstrom": 0.057, "dopants": {"Ge": {"effective_coordination_number": 3.98, "oxygen_bond_angstrom": 1.765, "share_of_its_oxygens_on_Si": 0.12, "share_of_its_oxygens_on_Hf": 0.88}, "In": {"effective_coordination_number": 4.04, "oxygen_bond_angstrom": 2.081, "share_of_its_oxygens_on_Si": 0.43, "share_of_its_oxygens_on_Hf": 0.57}}, "Si_O_Si_bridges": 43, "oxygens_on_one_Si": 10, "O_O_bonds": 0}, "structure_from_the_learned_potentials": {"cell_angstrom": [10.5, 10.5, 29.0], "elements": "O O O O O Si Si O O O O O O O Si O O Si O O O Si Si Si Si O O Si O O O Si O Si O O O O O O O Si O O O Si O Si O O Si Si O O Si O Si O O Si Si O O O Si O Si O O Si O Si O O O O Hf Hf O Hf Hf O O O O O O O O Hf O O Hf Hf O Hf O Hf Hf O O O Hf O Hf Hf O Hf O Hf O O O O Hf O Hf Hf O Hf O Hf O Hf O O O O O O O O O O O O O O O Hf Hf Hf O O O O O O Ge In O O O Ge In O O In O In O In O O In", "tags": "000100001100000111100001011101001111100100100110101111101101001110011110211212212211111222212122211111211222112122121222111211122212112221212112111111111111111111111", "positions_angstrom": [[8.595, 2.858, 5.167], [7.49, 2.323, 7.477], [4.572, 2.184, 7.762], [5.356, 6.645, 11.633], [8.938, 7.068, 8.418], [7.246, 3.088, 6.068], [4.482, 1.883, 6.172], [7.182, 4.684, 6.351], [7.558, 3.39, 11.669], [4.898, 0.051, 9.338], [0.291, 10.341, 7.832], [3.583, 8.041, 5.715], [9.866, 8.601, 6.125], [5.073, 6.066, 6.279], [10.054, 2.414, 5.769], [1.127, 5.345, 9.882], [1.94, 4.056, 12.211], [4.542, 1.64, 9.279], [4.352, 7.93, 9.725], [5.875, 2.416, 5.488], [7.478, 7.368, 6.317], [3.532, 6.531, 6.319], [8.811, 2.454, 8.399], [6.636, 7.639, 11.879], [6.568, 6.095, 6.854], [8.878, 3.702, 9.362], [7.536, 6.91, 12.972], [5.096, 3.455, 14.084], [2.935, 6.519, 7.84], [3.707, 5.27, 9.749], [10.207, 0.818, 5.431], [3.209, 9.513, 6.303], [2.379, 8.209, 17.885], [10.256, 10.124, 11.539], [10.018, 9.346, 10.122], [3.083, 1.809, 10.022], [8.945, 1.128, 9.306], [2.65, 5.409, 5.505], [6.499, 6.269, 8.475], [5.689, 2.437, 10.092], [4.184, 0.282, 5.927], [2.167, 3.931, 6.046], [2.706, 6.804, 11.49], [8.343, 9.506, 7.944], [10.048, 2.59, 7.379], [7.704, 6.784, 9.439], [4.984, 3.299, 12.474], [9.527, 10.202, 8.841], [8.071, 5.714, 10.565], [0.786, 3.398, 5.343], [4.054, 6.608, 10.645], [2.358, 0.836, 11.13], [8.766, 0.094, 11.954], [6.427, 9.151, 12.476], [0.991, 5.148, 11.544], [2.064, 4.099, 7.681], [3.775, 9.373, 9.394], [2.743, 9.803, 10.618], [1.741, 9.798, 5.707], [8.627, 4.248, 10.834], [8.673, 8.107, 7.149], [3.147, 9.31, 7.905], [0.59, 6.385, 12.618], [4.995, 7.773, 18.044], [7.371, 10.438, 12.728], [3.262, 2.797, 5.642], [2.335, 5.307, 8.752], [7.263, 8.005, 10.396], [6.419, 1.182, 12.37], [6.165, 2.577, 11.615], [0.357, 9.264, 12.753], [0.245, 10.005, 6.241], [3.976, 2.771, 23.766], [7.866, 6.4, 19.988], [9.953, 4.425, 11.727], [1.534, 2.77, 23.827], [9.184, 1.055, 19.702], [2.684, 4.519, 23.401], [9.184, 8.019, 21.812], [1.158, 9.781, 18.29], [0.095, 6.269, 22.302], [9.225, 9.774, 23.763], [7.19, 2.798, 16.522], [2.379, 6.0, 16.65], [3.333, 7.985, 14.361], [5.193, 9.694, 20.001], [4.893, 2.585, 20.065], [9.224, 2.774, 23.765], [6.783, 2.771, 23.82], [2.683, 1.019, 23.4], [6.464, 1.022, 22.002], [5.166, 6.457, 20.198], [7.93, 4.521, 23.394], [3.226, 4.306, 16.635], [1.534, 9.768, 23.825], [0.097, 2.771, 22.296], [9.186, 1.028, 21.809], [8.923, 6.644, 16.75], [3.957, 0.793, 19.661], [10.43, 9.755, 19.999], [7.91, 9.756, 19.614], [2.628, 9.723, 19.869], [2.683, 8.018, 23.402], [1.868, 2.71, 15.828], [1.235, 6.326, 18.343], [5.345, 6.272, 22.292], [6.459, 4.522, 22.003], [7.93, 8.02, 23.394], [7.565, 1.966, 19.44], [6.104, 2.824, 18.477], [3.936, 1.022, 21.815], [0.691, 9.995, 16.344], [6.783, 6.272, 23.818], [3.976, 9.774, 23.772], [8.979, 8.068, 19.721], [3.935, 8.025, 21.815], [3.701, 7.917, 19.727], [7.933, 1.022, 23.392], [1.212, 1.02, 22.011], [0.099, 9.769, 22.296], [10.408, 6.26, 20.152], [9.131, 4.661, 19.742], [10.425, 1.334, 18.033], [5.346, 2.771, 22.293], [5.353, 0.939, 18.053], [1.886, 3.776, 18.134], [10.112, 2.88, 20.167], [1.21, 4.522, 22.015], [1.536, 6.269, 23.833], [3.979, 6.272, 23.769], [10.274, 7.882, 18.05], [6.784, 9.772, 23.82], [7.849, 10.427, 16.982], [2.51, 6.371, 19.752], [9.181, 4.527, 21.81], [3.932, 4.525, 21.812], [9.225, 6.27, 23.774], [4.98, 2.065, 14.883], [1.212, 8.015, 22.014], [6.381, 9.53, 18.144], [5.345, 9.772, 22.297], [6.296, 6.144, 18.636], [7.05, 5.792, 16.596], [6.461, 8.022, 22.003], [7.812, 0.078, 14.309], [0.722, 0.902, 11.153], [2.832, 1.093, 12.651], [9.432, 7.723, 15.186], [7.44, 4.313, 15.696], [1.983, 8.041, 12.931], [6.436, 4.32, 14.293], [5.418, 9.528, 16.264], [7.343, 4.386, 18.823], [1.34, 2.226, 17.494], [2.338, 2.75, 13.682], [7.64, 7.768, 17.951], [9.921, 5.254, 17.849], [6.353, 0.812, 15.686], [4.913, 4.458, 17.685], [9.296, 6.298, 13.522], [3.726, 4.203, 14.608], [3.772, 8.232, 16.242], [2.483, 1.011, 18.126], [9.01, 5.004, 15.202], [9.33, 9.806, 15.608]]}, "structure_after_r2SCAN": {"cell_angstrom": [10.5, 10.5, 29.0], "elements": "O O O O O Si Si O O O O O O O Si O O Si O O O Si Si Si Si O O Si O O O Si O Si O O O O O O O Si O O O Si O Si O O Si Si O O Si O Si O O Si Si O O O Si O Si O O Si O Si O O O O Hf Hf O Hf Hf O O O O O O O O Hf O O Hf Hf O Hf O Hf Hf O O O Hf O Hf Hf O Hf O Hf O O O O Hf O Hf Hf O Hf O Hf O Hf O O O O O O O O O O O O O O O Hf Hf Hf O O O O O O Ge In O O O Ge In O O In O In O In O O In", "tags": "000100001100000111100001011101001111100100100110101111101101001110011110211212212211111222212122211111211222112122121222111211122212112221212112111111111111111111111", "positions_angstrom": [[8.595, 2.858, 5.167], [7.49, 2.323, 7.477], [4.572, 2.184, 7.762], [5.373, 6.662, 11.606], [8.938, 7.068, 8.418], [7.246, 3.088, 6.068], [4.482, 1.883, 6.172], [7.182, 4.684, 6.351], [7.623, 3.395, 11.638], [4.887, 0.062, 9.358], [0.291, 10.341, 7.832], [3.583, 8.041, 5.715], [9.866, 8.601, 6.125], [5.073, 6.066, 6.279], [10.054, 2.414, 5.769], [1.129, 5.413, 9.854], [1.982, 4.135, 12.175], [4.549, 1.654, 9.279], [4.325, 7.948, 9.74], [5.875, 2.416, 5.488], [7.478, 7.368, 6.317], [3.532, 6.531, 6.319], [8.811, 2.454, 8.399], [6.604, 7.723, 11.837], [6.568, 6.095, 6.854], [8.885, 3.724, 9.34], [7.526, 7.09, 12.966], [5.148, 3.709, 13.983], [2.935, 6.519, 7.84], [3.714, 5.261, 9.74], [10.207, 0.818, 5.431], [3.209, 9.513, 6.303], [2.482, 8.462, 17.776], [10.227, 10.185, 11.514], [10.025, 9.355, 10.121], [3.086, 1.832, 10.006], [8.948, 1.13, 9.302], [2.65, 5.409, 5.505], [6.499, 6.269, 8.475], [5.707, 2.471, 10.054], [4.184, 0.282, 5.927], [2.167, 3.931, 6.046], [2.717, 6.781, 11.486], [8.343, 9.506, 7.944], [10.048, 2.59, 7.379], [7.702, 6.79, 9.437], [5.046, 3.47, 12.385], [9.527, 10.202, 8.841], [8.084, 5.742, 10.577], [0.786, 3.398, 5.343], [4.063, 6.601, 10.633], [2.342, 0.885, 11.121], [8.721, 0.144, 11.88], [6.351, 9.252, 12.368], [1.037, 5.239, 11.524], [2.064, 4.099, 7.681], [3.757, 9.392, 9.401], [2.724, 9.833, 10.632], [1.741, 9.798, 5.707], [8.683, 4.282, 10.818], [8.673, 8.107, 7.149], [3.147, 9.31, 7.905], [0.611, 6.499, 12.557], [5.097, 7.992, 17.925], [7.323, 10.51, 12.66], [3.262, 2.797, 5.642], [2.335, 5.307, 8.752], [7.25, 8.035, 10.353], [6.37, 1.267, 12.347], [6.191, 2.658, 11.568], [0.331, 9.339, 12.734], [0.245, 10.005, 6.241], [4.096, 3.023, 23.646], [7.986, 6.638, 19.874], [10.007, 4.489, 11.692], [1.654, 3.023, 23.706], [9.286, 1.293, 19.582], [2.804, 4.772, 23.28], [9.304, 8.272, 21.692], [1.279, 10.038, 18.159], [0.215, 6.521, 22.182], [9.344, 10.027, 23.642], [7.276, 3.014, 16.39], [2.573, 6.297, 16.53], [3.393, 8.284, 14.218], [5.308, 9.948, 19.878], [5.021, 2.831, 19.944], [9.344, 3.026, 23.644], [6.902, 3.024, 23.699], [2.803, 1.272, 23.28], [6.584, 1.274, 21.881], [5.275, 6.717, 20.086], [8.05, 4.774, 23.273], [3.334, 4.564, 16.5], [1.654, 10.02, 23.705], [0.217, 3.024, 22.176], [9.306, 1.28, 21.688], [9.019, 6.87, 16.654], [4.067, 1.053, 19.554], [10.55, 10.004, 19.853], [8.027, 9.984, 19.488], [2.75, 9.982, 19.736], [2.803, 8.271, 23.282], [1.954, 2.958, 15.757], [1.355, 6.532, 18.237], [5.465, 6.524, 22.172], [6.579, 4.774, 21.882], [8.05, 8.273, 23.274], [7.666, 2.173, 19.291], [6.208, 3.054, 18.347], [4.056, 1.274, 21.694], [0.753, 10.232, 16.238], [6.903, 6.525, 23.697], [4.096, 10.026, 23.651], [9.101, 8.302, 19.601], [4.055, 8.278, 21.695], [3.813, 8.17, 19.607], [8.053, 1.274, 23.271], [1.332, 1.273, 21.89], [0.219, 10.022, 22.175], [10.524, 6.492, 20.027], [9.235, 4.892, 19.627], [10.473, 1.634, 17.882], [5.466, 3.024, 22.173], [5.424, 1.178, 17.913], [1.945, 4.136, 18.0], [10.226, 3.119, 20.047], [1.33, 4.775, 21.894], [1.656, 6.522, 23.712], [4.099, 6.524, 23.648], [10.381, 8.086, 17.921], [6.904, 10.025, 23.7], [7.913, 10.668, 16.864], [2.605, 6.643, 19.656], [9.301, 4.78, 21.689], [4.052, 4.778, 21.692], [9.344, 6.523, 23.653], [4.999, 2.333, 14.816], [1.332, 8.268, 21.893], [6.484, 9.757, 18.03], [5.465, 10.025, 22.176], [6.407, 6.375, 18.541], [7.145, 6.008, 16.503], [6.581, 8.275, 21.883], [7.79, 0.167, 14.224], [0.706, 0.949, 11.122], [2.816, 1.169, 12.634], [9.499, 7.944, 15.09], [7.519, 4.539, 15.585], [2.018, 8.164, 12.819], [6.488, 4.564, 14.199], [5.477, 9.737, 16.156], [7.423, 4.608, 18.76], [1.393, 2.548, 17.427], [2.436, 2.864, 13.655], [7.737, 7.999, 17.846], [10.008, 5.47, 17.739], [6.372, 1.031, 15.581], [5.006, 4.674, 17.552], [9.323, 6.53, 13.442], [3.772, 4.46, 14.468], [3.856, 8.408, 16.113], [2.535, 1.352, 18.087], [9.095, 5.208, 15.103], [9.391, 10.028, 15.499]]}, "run_times": ["melt and quench of 2 cells with the learned potential PET-MAD, 64 runs (165 atoms): 2,403 to 6,592 s each on 4 vCPUs (AMD EPYC, Intel Xeon).", "r²SCAN relaxation, 128 runs (165 atoms): 144 to 1,420 s each on 16 vCPUs (AMD EPYC, Intel Xeon).", "HSE06 single point, 4 runs (165 atoms): 436 to 690 s each on 16 vCPUs (AMD EPYC, Intel Xeon)."]}